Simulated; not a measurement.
{"formula": "RbOs2O6", "space_group": "Fd-3m", "property": "surface energy and work function", "of": {"face": "(1 0 0)", "terminations": ["RbO4, with O at 0.60 Å beneath it as cut", "O, with 2 Os at 0.67 Å beneath it as cut"]}, "method": {"name": "r²SCAN on a slab", "program": "dft", "known_error": "In our r²SCAN tests on four faces of Fe and Ni, work functions were 0.25 to 1.0 eV too low, and Fe's mean surface energy matched measurement; other magnets' are untested."}, "notes": ["The slab was started in the crystal's magnetic order, and no other was tried at the face.", "The surface stress is rough: in our test on one face of a metal, it went from 0.8 to 1.9 N/m with the mesh and the thickness.", "The moments are sizes, for each element's outermost atoms, however deep those lie. Each is within a sphere whose radius is about 0.4 of its atom's shortest bond, so a change in that bond at the face changes the value by that alone.", "The cut breaks 25.4 Rb–O (3.12 to 3.64 Å) and 7.8 Os–O (1.90 to 1.92 Å) bonds per nm², for the two new faces together.", "The slab's two sides differ, so its energy and stress are their means, and any pair of numbers is in the order of the terminations.", "The slab is bare and stoichiometric. A learned potential (PET-OMat) chose its cut and starting positions, from which r²SCAN relaxed it, with its middle held. A reconstruction may have been missed, and no other thickness was tried.", "The values leave out spin–orbit coupling.", "The remaining notes are on the crystal's structure and ground state.", "Without a U, r²SCAN can turn an insulating oxide or halide with moments into a metal.", "The magnetic orders were compared without spin–orbit coupling, which is strong on Os, and can change which is lowest.", "r²SCAN can give a metal moments that are too large, or that the real one lacks, and can choose the wrong order."], "caution": "The crystal's structure or ground state is in some doubt; see the notes after the results.", "values": {"mean_surface_energy_J_per_m2": 1.0, "work_function_eV": [5.14, 4.83], "mean_tensile_surface_stress_averaged_over_directions_N_per_m": -0.3, "outer_atoms_move_out_from_slab_middle_A": [{"Rb": -0.25, "O": {"least": -0.23, "greatest": -0.05}}, {"O": -0.3}], "moment_within_spheres_of_topmost_atoms_μB": [{"Os": 0.19}, {"Os": 0.31}], "their_moment_within_spheres_in_the_crystal_μB": [{"Os": 0.66}, {"Os": 0.66}]}, "structure": {"origin_choice": 2, "cell": {"a": 10.113}, "sites": [["Rb", "8a", 0.125, 0.125, 0.125], ["Os", "16d", 0.5, 0.5, 0.5], ["O", "48f", 0.434, 0.125, 0.125]], "relaxed_in": "r²SCAN", "starting_structure": "a measured one from the Crystallography Open Database", "slab": {"atoms": 72, "thickness_A": 20.2, "surface_cell": {"a": 7.15, "b": 7.15, "gamma": 90.0}}}, "ground_state": {"method": "r²SCAN", "program": "dft", "energy_above_hull_meV_per_atom": 0, "magnetic_order": "antiferromagnetic"}, "notes_on_the_results": {"notes": ["The remaining notes are on the crystal's structure and ground state.", "In its magnetic order, a distortion shifts atoms by up to 0.08 Å, which is averaged out in the structure that is given.", "Spin–orbit coupling takes the ground state's density of states at the Fermi level from 0.25 to 0.33 per eV per atom."]}, "run_times": {"this_property": ["The learned potential PET-OMat, first guess at the structure, which DFT may not use (36 atoms): 10 s on 4 vCPUs (AMD EPYC).", "The learned potential PET-OMat, screening and relaxations of candidate slabs, 4 runs: from 2.4 min (at most 96 atoms, 1 face) to 6.3 min (at most 163 atoms, 3 faces) on 16 vCPUs, summing to 15 min.", "r²SCAN relaxation in a fixed cell, 6 runs (spin-polarised, cell with vacuum): from 14 min (72 atoms, 18 k-points, 15 steps) to 63 min (108 atoms, 12 k-points, 20 steps) on 16 vCPUs, summing to 2.7 h.", "r²SCAN single point, 9 runs (spin-polarised): from 1.7 min (36 atoms, 448 k-points) to 19 min (108 atoms, 30 k-points, cell with vacuum) on 16 vCPUs (Intel Xeon), summing to 90 min.", "Together these used 71 vCPU-hours.", "These runs were for 6 cuts of its faces together."]}}